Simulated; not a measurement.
{"material": "Yb₃Si₅ on GaAs(001)", "family": "semiconductors under one contact", "design": {"semiconductor": "GaAs", "face": "(001)", "contact": "Yb3Si5"}, "name": "Yb₃Si₅ on GaAs(001)", "semiconductor": "GaAs", "semiconductor_face": "(001)", "contact": "Yb3Si5", "contact_structure": "AlB₂ type with ordered vacancies", "contact_space_group": "P-62m", "spin": "none, so any magnetic order is left out", "terminating_element": null, "segregated_element": null, "method": "Periodic cells of alternating semiconductor and contact, each with two interfaces and its own orientation of the contact, which takes the strain. The learned potential PET-MAD chose each cell's endings and arrangement. Our DFT code then relaxed all but the semiconductor's middle in r²SCAN (PAW, 480 eV). A barrier joins r²SCAN's Fermi level to the bulk's HSE06 band edges through the electrostatic potential in that middle, with spin–orbit coupling in the valence edge. It and the interface energy are means of the cell's two interfaces. The interface energy is against the bulk semiconductor and the strained contact, whose strain energy is r²SCAN's, at the chemical potentials given, which are in the middle of any range that is left free, and against the pure element for any added atoms. What any stress in that crystal adds to their difference is taken out. The comparison with measurements doesn't test that strain energy. The interface energy with no reservoir has each cell at the potentials that favour it least, of those that the two crystals allow. A relaxation has settled once its forces are under 0.12 eV/Å and the next step promises under 0.03 eV, or once they are under 0.35 eV/Å and two steps have gained under 0.03 eV.", "check_against_measurements": {"summary": "The calculated electron barriers were compared with 84 published values, for cleanly laid metals and a few silicides on 16 semiconductors, and their difference between two semiconductors under one contact was 0.42 eV off (root mean square), or 0.38 eV without two partly finished cases. Diamond, SiC, GaN and ZnO were then set aside, as their barriers had been 0.6 to 1.2 eV off in separate checks of changing the contact, and on the other eleven it was 0.30 eV off, against 0.58 eV for predicting none, with barriers that were 0.16 eV too low on average, and nearly 0.4 eV on ZnS, ZnTe and CdTe. The difference between two contacts on one III–V crystal was worse than predicting none, and so was that between two nitrides or other such compounds on Si or Ge. On Ge, counting a later comparison, six of the seven contacts that were calculated under 0.35 eV measure 0.49 to 0.60. The ordered alloys, InAs, GaSb, AlSb, AlP, BP, BAs, BeTe, CdSe, the polar faces of CdS, compound contacts on any of these but Si and Ge, hole barriers, interface energies and the effect of changing the face are unchecked.", "properties": {"electron barrier": {"bar": "missed, with an error in a change of 0.42 eV, against a bar of 0.40 and 1.50 for predicting no change, once two partly finished cases are counted", "least_change_taken_as_resolved": "0.45 eV"}}, "failed": {"a barrier's change between two contacts on one III–V crystal": "an error in a change of 0.22 eV, against a bar of 0.40 and 0.17 for predicting no change", "a barrier's change between two nitrides or other such compounds on Si or Ge": "an error in a change of 0.36 eV, against a bar of 0.40 and 0.26 for predicting no change"}}, "notes": ["arsenic's chemical potential is against its layers as r²SCAN relaxed them, which lie much further apart than in grey arsenic", "every interface is clean and at 0 K; the search lets the outer 3 to 4 Å of each crystal mix, which for a reactive metal can take up most or all of the contact, as that may be only 11 Å thick", "the search is short and can miss the lowest arrangement, and the barriers have no image lowering or band bending", "the k-mesh is shifted to leave out the zone's centre, so states at a band's very edge aren't sampled; a negative barrier means that the Fermi level lies in the band, and its size is rough", "VASP supplied the band edges' small steps from the k-mesh to the true extrema, and the spin–orbit shift"], "caution": "Some of these results are doubtful; see the notes after them.", "electron_barrier_eV": 0.21, "hole_barrier_eV": 1.02, "hse06_band_gap_eV": 1.23, "interface_energy_J_per_m2": -0.24, "interface_energy_with_no_reservoir_J_per_m2": 0.4, "values_are": "means over the cells", "cells_without_a_result": 0, "barrier_standard_error_eV": 0.17, "barrier_standard_error_is": "from these cells' scatter", "chemical_potentials_against_the_elements_eV": {"Ga": -0.45, "As": -0.45, "Yb": -0.79, "Si": -0.47}, "cells": [{"contact_face": "(11-20)", "contact_strains_percent": [4.3, -2.6], "area_angstrom2": 96.5, "formula": "As54Ga47Si40Yb30", "electron_barrier_eV": 0.38, "hole_barrier_eV": 0.85, "interface_energy_J_per_m2": -0.26, "rough_electron_barriers_at_the_semiconductors_upper_and_lower_faces_from_the_field_in_its_middle_eV": [0.1, 0.66], "k_mesh": [4, 2, 1], "largest_force_eV_per_angstrom": 0.245, "relaxation_settled": false, "thickest_mixed_layer_angstrom": 0.0, "contact_atoms": 70, "contact_atoms_over_3.6_angstrom_from_the_semiconductors": 50, "structure_from_the_learned_potential": {"lattice_angstrom": [[0.0, 8.019, 0.0], [-12.029, 0.0, 0.0], [-0.003, 4.017, 39.5]], "species": ["Si", "Si", "Si", "Si", "Si", "Si", "Si", "Si", "Si", "Si", "Yb", "Yb", "Yb", "Yb", "Yb", "Yb", "As", "As", "As", "As", "As", "As", "Ga", "Ga", "Ga", "Ga", "Ga", "As", "As", "As", "As", "As", "As", "Ga", "Ga", "Ga", "Ga", "Ga", "Ga", "As", "As", "As", "As", "As", "As", "Ga", "Ga", "Ga", "Ga", "Ga", "Ga", "As", "As", "As", "As", "As", "As", "Ga", "Ga", "Ga", "Ga", "Ga", "Ga", "As", "As", "As", "As", "As", "As", "Ga", "Ga", "Ga", "Ga", "Ga", "Ga", "As", "As", "As", "As", "As", "As", "Ga", "Ga", "Ga", "Ga", "Ga", "Ga", "As", "As", "As", "As", "As", "As", "Ga", "Ga", "Ga", "Ga", "Ga", "Ga", "As", "As", "As", "As", "As", "As", "Ga", "Ga", "Ga", "Ga", "Ga", "Ga", "As", "As", "As", "As", "As", "As", "Yb", "Yb", "Yb", "Yb", "Yb", "Yb", "Si", "Si", "Si", "Si", "Si", "Si", "Si", "Si", "Si", "Si", "Yb", "Yb", "Yb", "Yb", "Yb", "Yb", "Si", "Si", "Si", "Si", "Si", "Si", "Si", "Si", "Si", "Si", "Yb", "Yb", "Yb", "Yb", "Yb", "Yb", "Si", "Si", "Si", "Si", "Si", "Si", "Si", "Si", "Si", "Si", "Yb", "Yb", "Yb", "Yb", "Yb", "Yb"], "cartesian_positions_angstrom": [[-2.006, 6.01, -14.867], [-2.005, 2.001, -14.856], [-6.055, 6.01, -14.861], [-9.979, 6.008, -14.858], [-6.027, 2.0, -14.84], [-10.008, 1.998, -14.838], [-12.015, 6.017, -13.718], [-4.024, 6.013, -13.715], [-3.987, 2.001, -13.692], [-0.02, 2.005, -13.693], [-6.064, 4.005, -12.501], [-6.064, 8.017, -12.5], [-9.97, 8.016, -12.499], [-9.969, 4.005, -12.5], [-2.003, 7.976, -12.208], [-2.002, 4.043, -12.211], [-8.017, 6.01, -11.464], [-8.017, 2.0, -11.453], [-11.985, 6.006, -11.34], [-4.048, 6.007, -11.337], [-11.988, 1.996, -11.26], [-4.046, 1.999, -11.259], [-6.15, 6.011, -9.856], [-9.884, 6.012, -9.856], [-6.18, 2.002, -9.797], [-9.854, 2.003, -9.796], [-2.0, 2.001, -9.441], [-2.003, 7.75, -8.687], [-2.004, 4.272, -8.69], [-5.991, 4.018, -8.449], [-5.992, 8.004, -8.449], [-10.042, 4.019, -8.448], [-10.043, 8.004, -8.449], [-3.881, -0.011, -7.113], [-3.881, 4.013, -7.113], [-0.126, -0.009, -7.112], [-0.126, 4.014, -7.114], [-8.017, 4.014, -7.047], [-8.018, -0.008, -7.047], [-8.019, 6.012, -5.65], [-8.019, 2.002, -5.66], [-4.004, 6.01, -5.68], [-3.997, 2.001, -5.695], [-0.005, 6.012, -5.68], [-0.012, 2.003, -5.696], [-6.015, 2.005, -4.253], [-6.015, 6.015, -4.253], [-2.005, 2.005, -4.253], [-2.005, 6.015, -4.253], [-10.024, 2.005, -4.253], [-10.024, 6.015, -4.253], [-6.015, 4.01, -2.835], [-6.015, 0.0, -2.835], [-2.005, 4.01, -2.835], [-2.005, 0.0, -2.835], [-10.024, 4.01, -2.835], [-10.024, 0.0, -2.835], [-4.01, 0.0, -1.418], [-4.01, 4.01, -1.418], [0.0, 0.0, -1.418], [0.0, 4.01, -1.418], [-8.019, 0.0, -1.418], [-8.019, 4.01, -1.418], [-4.01, 2.005, 0.0], [-4.01, 6.015, 0.0], [0.0, 2.005, 0.0], [0.0, 6.015, 0.0], [-8.019, 2.005, 0.0], [-8.019, 6.015, 0.0], [-2.005, 6.015, 1.418], [-2.005, 2.005, 1.418], [-10.024, 6.015, 1.418], [-10.024, 2.005, 1.418], [-6.015, 6.015, 1.418], [-6.015, 2.005, 1.418], [-2.005, 0.0, 2.835], [-2.005, 4.01, 2.835], [-10.024, 0.0, 2.835], [-10.024, 4.01, 2.835], [-6.015, 0.0, 2.835], [-6.015, 4.01, 2.835], [0.0, 4.01, 4.253], [0.0, 0.0, 4.253], [-8.019, 4.01, 4.253], [-8.019, 0.0, 4.253], [-4.01, 4.01, 4.253], [-4.01, 0.0, 4.253], [-0.004, 6.014, 5.682], [-0.013, 2.004, 5.685], [-8.02, 6.014, 5.684], [-8.02, 2.004, 5.692], [-4.008, 6.014, 5.682], [-3.999, 2.004, 5.686], [-6.001, 2.006, 7.088], [-10.04, 2.007, 7.087], [-2.006, 6.018, 7.094], [-10.028, 6.017, 7.087], [-6.013, 6.017, 7.088], [-2.006, 2.007, 7.115], [-2.006, 4.015, 8.546], [-5.996, 4.006, 8.524], [-2.005, -0.003, 8.548], [-10.046, 4.007, 8.522], [-10.045, 0.006, 8.524], [-5.995, 0.005, 8.526], [-8.022, 4.044, 9.891], [-8.021, 7.995, 9.892], [-4.007, 4.125, 9.957], [-0.005, 4.125, 9.957], [-0.003, 7.918, 9.962], [-4.005, 7.917, 9.962], [-3.989, 2.012, 11.475], [-0.003, 2.011, 11.474], [-8.016, 6.018, 11.427], [-8.012, 2.009, 11.478], [-12.018, 6.016, 11.565], [-4.017, 6.016, 11.564], [-6.02, 4.076, 12.75], [-6.021, 7.95, 12.752], [-10.011, 7.95, 12.753], [-10.012, 4.078, 12.755], [-2.002, 7.908, 12.793], [-2.0, 4.119, 12.794], [-4.001, 1.999, 13.937], [-12.038, 1.999, 13.938], [-8.022, 2.003, 14.004], [-8.02, 6.016, 14.184], [-2.005, 2.007, 15.155], [-2.004, 6.012, 15.245], [-5.922, 6.013, 15.176], [-10.117, 6.014, 15.182], [-5.998, 2.009, 15.174], [-10.043, 2.008, 15.178], [0.005, 7.989, 16.324], [0.007, 4.041, 16.325], [-4.013, 7.988, 16.323], [-4.013, 4.041, 16.324], [-8.019, 8.002, 16.397], [-8.019, 4.031, 16.398], [-2.008, 2.006, 17.537], [-2.007, 6.016, 17.545], [-6.087, 2.007, 17.541], [-6.095, 6.016, 17.563], [-9.952, 2.002, 17.545], [-9.946, 6.012, 17.569], [0.035, 2.009, 18.705], [0.034, 6.019, 18.726], [-4.048, 2.007, 18.709], [-4.05, 6.018, 18.729], [-6.078, 8.022, 19.872], [-6.077, 4.013, 19.873], [-9.961, 8.02, 19.873], [-9.96, 4.011, 19.873], [-2.006, 8.031, 19.948], [-2.006, 4.003, 19.948], [-8.023, 2.006, 21.079], [-8.022, 6.016, 21.076], [-0.042, 2.006, 21.086], [-0.056, 6.016, 21.089], [-3.97, 2.003, 21.09], [-3.954, 6.013, 21.093], [-6.006, 2.011, 22.278], [-6.005, 6.02, 22.272], [-10.039, 2.009, 22.28], [-10.039, 6.018, 22.274], [-0.066, 8.022, 23.415], [-0.066, 4.016, 23.416], [-3.944, 8.02, 23.417], [-3.944, 4.014, 23.417], [-8.021, 8.014, 23.511], [-8.021, 4.023, 23.511]]}, "structure_relaxed_in_r2scan": {"lattice_angstrom": [[0.0, 8.019, 0.0], [-12.029, 0.0, 0.0], [-0.002, 4.014, 39.097]], "species": ["Si", "Si", "Si", "Si", "Si", "Si", "Si", "Si", "Si", "Si", "Yb", "Yb", "Yb", "Yb", "Yb", "Yb", "As", "As", "As", "As", "As", "As", "Ga", "Ga", "Ga", "Ga", "Ga", "As", "As", "As", "As", "As", "As", "Ga", "Ga", "Ga", "Ga", "Ga", "Ga", "As", "As", "As", "As", "As", "As", "Ga", "Ga", "Ga", "Ga", "Ga", "Ga", "As", "As", "As", "As", "As", "As", "Ga", "Ga", "Ga", "Ga", "Ga", "Ga", "As", "As", "As", "As", "As", "As", "Ga", "Ga", "Ga", "Ga", "Ga", "Ga", "As", "As", "As", "As", "As", "As", "Ga", "Ga", "Ga", "Ga", "Ga", "Ga", "As", "As", "As", "As", "As", "As", "Ga", "Ga", "Ga", "Ga", "Ga", "Ga", "As", "As", "As", "As", "As", "As", "Ga", "Ga", "Ga", "Ga", "Ga", "Ga", "As", "As", "As", "As", "As", "As", "Yb", "Yb", "Yb", "Yb", "Yb", "Yb", "Si", "Si", "Si", "Si", "Si", "Si", "Si", "Si", "Si", "Si", "Yb", "Yb", "Yb", "Yb", "Yb", "Yb", "Si", "Si", "Si", "Si", "Si", "Si", "Si", "Si", "Si", "Si", "Yb", "Yb", "Yb", "Yb", "Yb", "Yb", "Si", "Si", "Si", "Si", "Si", "Si", "Si", "Si", "Si", "Si", "Yb", "Yb", "Yb", "Yb", "Yb", "Yb"], "cartesian_positions_angstrom": [[-2.004, 6.012, -14.872], [-2.004, 2.003, -14.902], [-6.14, 6.012, -14.697], [-9.895, 6.011, -14.695], [-6.111, 2.002, -14.672], [-9.924, 2.002, -14.67], [-12.004, 6.012, -13.655], [-4.033, 6.01, -13.654], [-3.985, 2.0, -13.643], [-0.022, 2.003, -13.644], [-5.995, 4.011, -12.45], [-5.995, 8.012, -12.449], [-10.04, 8.011, -12.448], [-10.04, 4.011, -12.448], [-2.003, 7.983, -12.279], [-2.003, 4.039, -12.28], [-8.018, 6.011, -11.522], [-8.018, 2.001, -11.512], [-12.035, 6.01, -11.295], [-4.0, 6.01, -11.294], [-12.006, 2.0, -11.237], [-4.029, 2.001, -11.236], [-6.149, 6.012, -9.897], [-9.886, 6.013, -9.896], [-6.197, 2.002, -9.834], [-9.838, 2.003, -9.833], [-2.004, 2.003, -9.495], [-2.004, 7.746, -8.684], [-2.004, 4.279, -8.685], [-5.997, 4.02, -8.468], [-5.997, 8.004, -8.468], [-10.04, 4.021, -8.467], [-10.04, 8.005, -8.467], [-3.887, -0.004, -7.13], [-3.887, 4.01, -7.13], [-0.121, -0.003, -7.13], [-0.122, 4.01, -7.13], [-8.018, 4.016, -7.071], [-8.018, -0.009, -7.071], [-8.019, 6.013, -5.652], [-8.019, 2.004, -5.663], [-4.008, 6.013, -5.679], [-4.003, 2.004, -5.689], [-0.002, 6.013, -5.679], [-0.006, 2.004, -5.689], [-6.015, 2.005, -4.253], [-6.015, 6.015, -4.253], [-2.005, 2.005, -4.253], [-2.005, 6.015, -4.253], [-10.024, 2.005, -4.253], [-10.024, 6.015, -4.253], [-6.015, 4.01, -2.835], [-6.015, 0.0, -2.835], [-2.005, 4.01, -2.835], [-2.005, 0.0, -2.835], [-10.024, 4.01, -2.835], [-10.024, 0.0, -2.835], [-4.01, 0.0, -1.418], [-4.01, 4.01, -1.418], [0.0, 0.0, -1.418], [0.0, 4.01, -1.418], [-8.019, 0.0, -1.418], [-8.019, 4.01, -1.418], [-4.01, 2.005, 0.0], [-4.01, 6.015, 0.0], [0.0, 2.005, 0.0], [0.0, 6.015, 0.0], [-8.019, 2.005, 0.0], [-8.019, 6.015, 0.0], [-2.005, 6.015, 1.418], [-2.005, 2.005, 1.418], [-10.024, 6.015, 1.418], [-10.024, 2.005, 1.418], [-6.015, 6.015, 1.418], [-6.015, 2.005, 1.418], [-2.005, 0.0, 2.835], [-2.005, 4.01, 2.835], [-10.024, 0.0, 2.835], [-10.024, 4.01, 2.835], [-6.015, 0.0, 2.835], [-6.015, 4.01, 2.835], [0.0, 4.01, 4.253], [0.0, 0.0, 4.253], [-8.019, 4.01, 4.253], [-8.019, 0.0, 4.253], [-4.01, 4.01, 4.253], [-4.01, 0.0, 4.253], [0.0, 6.015, 5.697], [-0.005, 2.005, 5.703], [-8.019, 6.015, 5.69], [-8.019, 2.005, 5.706], [-4.011, 6.015, 5.697], [-4.005, 2.005, 5.703], [-6.009, 2.007, 7.137], [-10.03, 2.006, 7.137], [-2.005, 6.016, 7.134], [-10.018, 6.016, 7.126], [-6.021, 6.017, 7.127], [-2.005, 2.006, 7.152], [-2.005, 4.02, 8.591], [-6.003, 4.017, 8.587], [-2.005, -0.007, 8.592], [-10.036, 4.017, 8.586], [-10.037, -0.003, 8.587], [-6.002, -0.002, 8.588], [-8.02, 4.026, 10.001], [-8.02, 8.009, 10.0], [-4.002, 4.128, 10.041], [-0.008, 4.129, 10.041], [-0.008, 7.907, 10.042], [-4.001, 7.907, 10.043], [-3.996, 2.008, 11.542], [-0.004, 2.008, 11.541], [-8.016, 6.018, 11.601], [-8.015, 2.008, 11.57], [-12.014, 6.017, 11.647], [-4.021, 6.016, 11.648], [-6.006, 4.045, 12.856], [-6.006, 7.985, 12.856], [-10.028, 7.985, 12.855], [-10.029, 4.046, 12.856], [-2.003, 7.934, 12.877], [-2.002, 4.096, 12.876], [-3.993, 2.004, 13.977], [-12.045, 2.004, 13.976], [-8.02, 2.003, 14.022], [-8.019, 6.013, 14.11], [-2.004, 2.007, 15.206], [-2.006, 6.015, 15.182], [-5.872, 6.014, 15.138], [-10.165, 6.015, 15.14], [-6.011, 2.006, 15.224], [-10.028, 2.007, 15.224], [0.023, 8.011, 16.327], [0.023, 4.02, 16.328], [-4.033, 8.012, 16.327], [-4.033, 4.019, 16.327], [-8.019, 7.984, 16.26], [-8.019, 4.046, 16.261], [-2.006, 2.005, 17.485], [-2.006, 6.016, 17.463], [-6.219, 2.006, 17.565], [-6.146, 6.016, 17.517], [-9.824, 2.004, 17.564], [-9.892, 6.014, 17.519], [0.064, 2.006, 18.63], [0.037, 6.016, 18.644], [-4.076, 2.006, 18.631], [-4.048, 6.016, 18.643], [-5.976, 8.009, 19.812], [-5.976, 4.023, 19.812], [-10.065, 8.009, 19.813], [-10.066, 4.022, 19.813], [-2.005, 8.026, 19.744], [-2.005, 4.006, 19.743], [-8.021, 2.007, 20.755], [-8.022, 6.016, 20.782], [-0.133, 2.007, 20.984], [-0.145, 6.017, 21.003], [-3.878, 2.006, 20.984], [-3.866, 6.015, 21.001], [-6.019, 2.007, 22.057], [-6.008, 6.016, 22.072], [-10.022, 2.006, 22.059], [-10.032, 6.016, 22.075], [0.045, 8.026, 23.23], [0.045, 4.008, 23.231], [-4.056, 8.025, 23.23], [-4.056, 4.008, 23.23], [-8.02, 8.016, 23.151], [-8.02, 4.018, 23.151]]}}, {"contact_face": "(11-20)", "contact_strains_percent": [4.3, -2.6], "area_angstrom2": 96.5, "formula": "As54Ga48Si40Yb30", "electron_barrier_eV": 0.03, "hole_barrier_eV": 1.19, "interface_energy_J_per_m2": -0.22, "k_mesh": [4, 2, 1], "largest_force_eV_per_angstrom": 0.112, "relaxation_settled": false, "thickest_mixed_layer_angstrom": 0.0, "contact_atoms": 70, "contact_atoms_over_3.6_angstrom_from_the_semiconductors": 50, "structure_from_the_learned_potential": {"lattice_angstrom": [[8.019, 0.0, 0.0], [0.0, 12.029, 0.0], [-0.012, -3.952, 39.866]], "species": ["Si", "Si", "Si", "Si", "Si", "Si", "Si", "Si", "Si", "Si", "Yb", "Yb", "Yb", "Yb", "Yb", "Yb", "As", "As", "As", "As", "As", "As", "Ga", "Ga", "Ga", "Ga", "Ga", "Ga", "As", "As", "As", "As", "As", "As", "Ga", "Ga", "Ga", "Ga", "Ga", "Ga", "As", "As", "As", "As", "As", "As", "Ga", "Ga", "Ga", "Ga", "Ga", "Ga", "As", "As", "As", "As", "As", "As", "Ga", "Ga", "Ga", "Ga", "Ga", "Ga", "As", "As", "As", "As", "As", "As", "Ga", "Ga", "Ga", "Ga", "Ga", "Ga", "As", "As", "As", "As", "As", "As", "Ga", "Ga", "Ga", "Ga", "Ga", "Ga", "As", "As", "As", "As", "As", "As", "Ga", "Ga", "Ga", "Ga", "Ga", "Ga", "As", "As", "As", "As", "As", "As", "Ga", "Ga", "Ga", "Ga", "Ga", "Ga", "As", "As", "As", "As", "As", "As", "Yb", "Yb", "Yb", "Yb", "Yb", "Yb", "Si", "Si", "Si", "Si", "Si", "Si", "Si", "Si", "Si", "Si", "Yb", "Yb", "Yb", "Yb", "Yb", "Yb", "Si", "Si", "Si", "Si", "Si", "Si", "Si", "Si", "Si", "Si", "Yb", "Yb", "Yb", "Yb", "Yb", "Yb", "Si", "Si", "Si", "Si", "Si", "Si", "Si", "Si", "Si", "Si", "Yb", "Yb", "Yb", "Yb", "Yb", "Yb"], "cartesian_positions_angstrom": [[4.014, 12.026, -15.252], [0.005, 12.026, -15.252], [8.027, 4.029, -15.155], [4.018, 4.029, -15.155], [0.01, 7.992, -15.144], [4.019, 7.992, -15.144], [8.026, 10.049, -14.037], [4.016, 10.049, -14.037], [8.028, 1.978, -14.042], [4.018, 1.978, -14.042], [2.01, 4.038, -12.749], [6.02, 4.038, -12.749], [2.01, 7.986, -12.745], [6.02, 7.986, -12.745], [2.01, 12.031, -12.742], [6.02, 12.031, -12.742], [4.015, 6.011, -11.555], [0.005, 6.01, -11.556], [4.015, 2.007, -11.475], [4.014, 10.023, -11.476], [0.006, 2.007, -11.475], [0.005, 10.023, -11.476], [2.008, 6.01, -10.006], [6.017, 6.01, -10.006], [2.012, 2.011, -9.903], [6.02, 10.009, -9.905], [2.011, 10.009, -9.905], [6.021, 2.011, -9.903], [6.014, 12.024, -8.514], [2.005, 12.024, -8.514], [6.016, 4.033, -8.536], [2.007, 4.033, -8.536], [6.015, 7.986, -8.537], [2.006, 7.986, -8.537], [0.001, 4.012, -7.1], [4.01, 8.013, -7.101], [4.011, 4.012, -7.1], [0.001, 8.013, -7.101], [-0.001, -0.002, -7.073], [4.009, -0.002, -7.072], [4.01, 2.009, -5.682], [4.01, 6.012, -5.684], [4.01, 10.014, -5.682], [8.02, 2.009, -5.682], [8.02, 6.012, -5.685], [8.02, 10.014, -5.682], [6.015, 10.024, -4.253], [6.015, 2.005, -4.253], [6.015, 6.015, -4.253], [2.005, 10.024, -4.253], [2.005, 2.005, -4.253], [2.005, 6.015, -4.253], [6.015, 0.0, -2.835], [6.015, 4.01, -2.835], [6.015, 8.019, -2.835], [2.005, 12.029, -2.835], [2.005, 4.01, -2.835], [2.005, 8.019, -2.835], [0.0, 8.019, -1.418], [0.0, 0.0, -1.418], [0.0, 4.01, -1.418], [4.01, 8.019, -1.418], [4.01, 0.0, -1.418], [4.01, 4.01, -1.418], [0.0, 10.024, 0.0], [0.0, 2.005, 0.0], [0.0, 6.015, 0.0], [4.01, 10.024, 0.0], [4.01, 2.005, 0.0], [4.01, 6.015, 0.0], [2.005, 6.015, 1.418], [2.005, 10.024, 1.418], [2.005, 2.005, 1.418], [6.015, 6.015, 1.418], [6.015, 10.024, 1.418], [6.015, 2.005, 1.418], [2.005, 8.019, 2.835], [2.005, 12.029, 2.835], [2.005, 4.01, 2.835], [6.015, 8.019, 2.835], [6.015, 12.029, 2.835], [6.015, 4.01, 2.835], [4.01, 4.01, 4.253], [4.01, 8.019, 4.253], [4.01, 0.0, 4.253], [8.019, 4.01, 4.253], [8.019, 8.019, 4.253], [8.019, 0.0, 4.253], [4.009, 6.018, 5.685], [4.009, 10.023, 5.675], [4.009, 2.001, 5.684], [8.019, 6.018, 5.685], [8.018, 10.023, 5.675], [8.019, 2.001, 5.684], [2.003, 10.026, 7.082], [6.013, 10.026, 7.082], [6.014, 1.991, 7.096], [2.004, 1.991, 7.096], [2.003, 6.029, 7.097], [6.013, 6.029, 7.097], [2.004, 8.031, 8.534], [6.014, 8.031, 8.534], [2.006, 12.016, 8.53], [6.015, 12.016, 8.53], [6.014, 4.01, 8.518], [2.004, 4.01, 8.518], [4.009, 8.145, 9.943], [-0.001, 8.145, 9.943], [0.001, 11.934, 9.943], [4.011, 11.934, 9.943], [-0.001, 4.004, 9.921], [4.009, 4.004, 9.921], [4.013, 6.03, 11.476], [0.003, 6.03, 11.476], [0.004, 1.994, 11.47], [4.013, 1.994, 11.47], [4.01, 10.032, 11.58], [0.0, 10.032, 11.58], [6.014, 8.06, 12.753], [2.005, 8.06, 12.753], [6.017, 4.008, 12.752], [2.007, 4.008, 12.752], [6.018, 12.014, 12.767], [2.008, 12.014, 12.767], [-0.002, 6.036, 14.06], [4.008, 6.036, 14.06], [-0.001, 2.039, 14.102], [4.009, 2.039, 14.102], [0.001, 8.086, 15.167], [4.011, 8.086, 15.167], [0.003, 11.986, 15.16], [4.013, 11.986, 15.16], [4.009, 4.051, 15.271], [-0.001, 4.051, 15.271], [6.014, 6.038, 16.41], [2.004, 6.038, 16.41], [6.015, 10.065, 16.328], [2.006, 10.065, 16.328], [6.014, 2.02, 16.432], [2.004, 2.02, 16.432], [0.0, 8.041, 17.58], [4.01, 8.041, 17.58], [-0.0, 0.113, 17.568], [4.009, 0.113, 17.568], [0.003, 3.959, 17.652], [4.013, 3.959, 17.652], [-0.004, 10.1, 18.737], [4.006, 10.1, 18.737], [8.014, 6.018, 18.782], [4.004, 6.018, 18.782], [6.012, 0.116, 19.897], [2.002, 0.116, 19.897], [6.012, 4.002, 19.948], [2.003, 4.002, 19.948], [6.011, 8.072, 19.998], [2.002, 8.072, 19.998], [-0.003, 2.059, 21.12], [4.007, 2.059, 21.12], [-0.001, 6.118, 21.15], [4.008, 6.118, 21.15], [0.002, 10.04, 21.124], [4.011, 10.04, 21.124], [-0.007, 4.064, 22.334], [4.003, 4.064, 22.334], [8.01, 0.053, 22.32], [4.001, 0.053, 22.32], [6.01, 6.111, 23.465], [2.0, 6.111, 23.465], [6.01, 10.034, 23.452], [2.001, 10.034, 23.452], [6.008, 2.057, 23.586], [1.998, 2.057, 23.586]]}, "structure_relaxed_in_r2scan": {"lattice_angstrom": [[8.019, 0.0, 0.0], [0.0, 12.029, 0.0], [-0.005, -3.948, 39.168]], "species": ["Si", "Si", "Si", "Si", "Si", "Si", "Si", "Si", "Si", "Si", "Yb", "Yb", "Yb", "Yb", "Yb", "Yb", "As", "As", "As", "As", "As", "As", "Ga", "Ga", "Ga", "Ga", "Ga", "Ga", "As", "As", "As", "As", "As", "As", "Ga", "Ga", "Ga", "Ga", "Ga", "Ga", "As", "As", "As", "As", "As", "As", "Ga", "Ga", "Ga", "Ga", "Ga", "Ga", "As", "As", "As", "As", "As", "As", "Ga", "Ga", "Ga", "Ga", "Ga", "Ga", "As", "As", "As", "As", "As", "As", "Ga", "Ga", "Ga", "Ga", "Ga", "Ga", "As", "As", "As", "As", "As", "As", "Ga", "Ga", "Ga", "Ga", "Ga", "Ga", "As", "As", "As", "As", "As", "As", "Ga", "Ga", "Ga", "Ga", "Ga", "Ga", "As", "As", "As", "As", "As", "As", "Ga", "Ga", "Ga", "Ga", "Ga", "Ga", "As", "As", "As", "As", "As", "As", "Yb", "Yb", "Yb", "Yb", "Yb", "Yb", "Si", "Si", "Si", "Si", "Si", "Si", "Si", "Si", "Si", "Si", "Yb", "Yb", "Yb", "Yb", "Yb", "Yb", "Si", "Si", "Si", "Si", "Si", "Si", "Si", "Si", "Si", "Si", "Yb", "Yb", "Yb", "Yb", "Yb", "Yb", "Si", "Si", "Si", "Si", "Si", "Si", "Si", "Si", "Si", "Si", "Yb", "Yb", "Yb", "Yb", "Yb", "Yb"], "cartesian_positions_angstrom": [[4.014, 12.028, -15.29], [0.005, 12.028, -15.29], [8.024, 4.157, -14.878], [4.014, 4.157, -14.878], [0.005, 7.869, -14.863], [4.014, 7.869, -14.863], [8.025, 10.058, -13.925], [4.015, 10.058, -13.925], [8.026, 1.972, -13.928], [4.016, 1.972, -13.928], [2.01, 3.979, -12.659], [6.019, 3.979, -12.659], [2.009, 8.053, -12.648], [6.019, 8.053, -12.648], [2.01, 12.03, -12.821], [6.02, 12.03, -12.821], [4.013, 6.013, -11.532], [0.003, 6.013, -11.532], [4.013, 1.959, -11.479], [4.013, 10.074, -11.474], [0.003, 1.959, -11.479], [0.003, 10.074, -11.474], [2.008, 6.012, -10.007], [6.018, 6.012, -10.007], [2.008, 2.002, -9.947], [6.018, 10.026, -9.944], [2.008, 10.026, -9.943], [6.017, 2.002, -9.947], [6.016, 12.03, -8.52], [2.006, 12.03, -8.52], [6.016, 4.021, -8.539], [2.006, 4.021, -8.539], [6.016, 8.005, -8.539], [2.007, 8.005, -8.539], [0.002, 4.009, -7.115], [4.011, 8.019, -7.116], [4.011, 4.009, -7.115], [0.002, 8.019, -7.116], [0.001, -0.0, -7.089], [4.011, -0.0, -7.089], [4.01, 2.01, -5.677], [4.01, 6.014, -5.683], [4.01, 10.019, -5.678], [8.02, 2.01, -5.677], [8.02, 6.014, -5.683], [8.02, 10.019, -5.678], [6.015, 10.024, -4.253], [6.015, 2.005, -4.253], [6.015, 6.015, -4.253], [2.005, 10.024, -4.253], [2.005, 2.005, -4.253], [2.005, 6.015, -4.253], [6.015, 0.0, -2.835], [6.015, 4.01, -2.835], [6.015, 8.019, -2.835], [2.005, 12.029, -2.835], [2.005, 4.01, -2.835], [2.005, 8.019, -2.835], [0.0, 8.019, -1.418], [0.0, 0.0, -1.418], [0.0, 4.01, -1.418], [4.01, 8.019, -1.418], [4.01, 0.0, -1.418], [4.01, 4.01, -1.418], [0.0, 10.024, 0.0], [0.0, 2.005, 0.0], [0.0, 6.015, 0.0], [4.01, 10.024, 0.0], [4.01, 2.005, 0.0], [4.01, 6.015, 0.0], [2.005, 6.015, 1.418], [2.005, 10.024, 1.418], [2.005, 2.005, 1.418], [6.015, 6.015, 1.418], [6.015, 10.024, 1.418], [6.015, 2.005, 1.418], [2.005, 8.019, 2.835], [2.005, 12.029, 2.835], [2.005, 4.01, 2.835], [6.015, 8.019, 2.835], [6.015, 12.029, 2.835], [6.015, 4.01, 2.835], [4.01, 4.01, 4.253], [4.01, 8.019, 4.253], [4.01, 0.0, 4.253], [8.019, 4.01, 4.253], [8.019, 8.019, 4.253], [8.019, 0.0, 4.253], [4.01, 6.015, 5.709], [4.01, 10.024, 5.702], [4.01, 2.0, 5.707], [8.019, 6.015, 5.709], [8.02, 10.024, 5.701], [8.019, 2.0, 5.707], [2.005, 10.021, 7.146], [6.015, 10.021, 7.146], [6.014, 1.988, 7.152], [2.005, 1.988, 7.152], [2.005, 6.02, 7.154], [6.014, 6.02, 7.154], [2.005, 8.023, 8.609], [6.015, 8.023, 8.609], [2.005, 12.018, 8.618], [6.015, 12.018, 8.618], [6.014, 4.0, 8.595], [2.005, 4.0, 8.595], [4.01, 8.169, 10.055], [0.0, 8.169, 10.055], [0.0, 11.866, 10.067], [4.01, 11.866, 10.067], [-0.0, 4.02, 10.046], [4.01, 4.02, 10.046], [4.012, 6.037, 11.57], [0.002, 6.037, 11.57], [0.003, 1.996, 11.587], [4.013, 1.996, 11.587], [4.01, 10.015, 11.72], [0.001, 10.015, 11.72], [6.015, 8.003, 12.83], [2.006, 8.003, 12.83], [6.016, 4.04, 12.903], [2.006, 4.04, 12.903], [6.016, 12.061, 12.836], [2.006, 12.061, 12.836], [0.0, 6.103, 14.081], [4.01, 6.103, 14.081], [0.0, 2.004, 14.068], [4.01, 2.004, 14.068], [0.0, 8.23, 15.076], [4.01, 8.23, 15.076], [0.001, 11.894, 15.079], [4.011, 11.894, 15.079], [4.009, 4.057, 15.22], [-0.0, 4.057, 15.22], [6.015, 6.046, 16.314], [2.005, 6.046, 16.314], [6.014, 10.087, 16.359], [2.005, 10.087, 16.359], [6.014, 2.018, 16.236], [2.004, 2.018, 16.236], [-0.0, 8.056, 17.423], [4.01, 8.056, 17.423], [-0.0, 0.191, 17.457], [4.01, 0.191, 17.457], [0.0, 3.859, 17.572], [4.01, 3.859, 17.572], [-0.0, 10.118, 18.584], [4.009, 10.118, 18.584], [8.019, 6.005, 18.6], [4.009, 6.005, 18.6], [6.014, 0.005, 19.719], [2.004, 0.005, 19.719], [6.014, 4.128, 19.768], [2.004, 4.128, 19.768], [6.014, 8.079, 19.687], [2.004, 8.079, 19.687], [0.0, 2.073, 20.628], [4.01, 2.073, 20.628], [-0.0, 6.225, 20.944], [4.009, 6.225, 20.944], [0.0, 9.938, 20.938], [4.01, 9.938, 20.938], [-0.0, 4.054, 21.963], [4.009, 4.054, 21.963], [8.019, 0.081, 21.946], [4.009, 0.081, 21.946], [6.014, 5.971, 23.131], [2.004, 5.971, 23.131], [6.014, 10.19, 23.121], [2.004, 10.19, 23.121], [6.014, 2.064, 23.012], [2.004, 2.064, 23.012]]}}], "notes_on_the_results": {"notes": ["in cells 1 and 2 the two interfaces together are rich in the semiconductor's anions, as the search could choose among a face's endings and add atoms; a real contact with fewer to draw on could have another barrier", "the relaxation of cells 1 and 2 stopped before it had settled, so those values aren't a fully relaxed interface's", "at electron barriers under 0.23 eV the Fermi level is inside r²SCAN's own conduction band, whose electrons may hold the barrier up", "a negative interface energy may mean that the two crystals gain by reacting, or may come from where a free chemical potential was put in its range. The barrier is that of the arrangements found, and another search could give a different one", "the search could add or remove atoms at the chemical potentials given, as if from a reservoir, and the interface energy includes what that gained; had the two crystals been their only source, with pure elements left over, the same cells would give 0.40 J/m², or less if those elements reacted in turn", "the learned potential has this contact's own cell up to 6% from r²SCAN's, so its choice of cells is less sure", "the calculated gap is 0.2 to 0.4 eV narrower than the measured one"]}, "run_times": ["structure search with the learned potential PET-MAD, 2 runs (171 to 172 atoms): 625 to 795 s each on 16 vCPUs (AMD EPYC).", "r²SCAN relaxation in our DFT code, 2 runs (171 to 172 atoms): 4,212 to 5,066 s each on 16 vCPUs (AMD EPYC, Intel Xeon).", "r²SCAN single point in our DFT code, 2 runs (171 to 172 atoms): 571 to 816 s each on 60 vCPUs (Intel Xeon).", "r²SCAN relaxation of the bulk contact, strained and unstrained, in our DFT code, 2 runs (8 atoms): 102 to 103 s each on 4 vCPUs (AMD EPYC)."]}